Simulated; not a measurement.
{"molecule": "Ge(NCO)4", "what": "The cross section and rate for the ionisation of tetrakis(isocyanato)germane by electrons, with its polarisability, in the gas", "formula": "C4GeN4O4", "ligands": {"NCO": "isocyanato"}, "about": "Each species is calculated as one molecule in vacuum, in its lowest form found. Molecules are chosen to fill series, and some have never been made.", "series": ["The ions of M(NCO)4, in the gas", "The ions of GeX4, in the gas", "The ions of GeH₄₋ₙ(NCO)ₙ, in the gas", "The ions of GeMe₄₋ₙ(NCO)ₙ, in the gas", "The ions of GeCl₄₋ₙ(NCO)ₙ, in the gas"], "method": {"structure": "The lowest form found of the neutral, a singlet, from starts that the learned potential OrbMol-v2 proposed. It was relaxed in ωB97X-D3(BJ), in PySCF.", "cross_section": "The binary-encounter-Bethe (BEB) model of Kim and Rudd (Phys. Rev. A 50, 3954), a formula with no fitted constant, on the binding and kinetic energies of Hartree–Fock orbitals from PySCF 2.15.1. Those are in def2-TZVP. The level with the largest share (100%) of the orbital that ωB97X-D3(BJ)'s ion lacks is moved to ωB97M-V's vertical ionisation energy, as is any that lies above that, and the others keep Hartree–Fock's energies, which are often too deep. The rates depend strongly on those levels, so they're rougher than the peak. It's the total over all the ions that a collision gives, but leaves out excitation followed by autoionisation. Orbitals of like energies are listed together. Atoms beyond Ne have that basis uncontracted, and SBKJC core potentials, after Huo and Kim (Chem. Phys. Lett. 319, 576). Ionisation from those cores is left out.", "on_G₀W₀'s_levels": "The same sum, on ωB97X-D3(BJ)'s orbitals in that basis, with their binding energies from PySCF's G₀W₀ (density-fitted, by analytic continuation), and with no level moved. Each estimates a band of the photoelectron spectrum, without spin–orbit coupling, though beyond about 20 eV a real band often breaks up into satellites. Levels that DFT puts deeper than 40 eV only keep DFT's energies, and are marked so. A level's make-up is Löwdin's, in the free atoms' orbitals.", "dipole_and_polarisability": "ωB97M-V without its VV10 term, in PySCF, with all electrons in x2c-TZVPPall and diffuse functions. The polarisability is the electronic part alone, from the dipole in small static fields."}, "checks_against_measurements": ["On 13 measured peak cross sections of main-group molecules (etchants, CO2 and halides of Si, Ga, Ge and Sn), BEB on Hartree–Fock's levels is off by a mean of 1.54 Å² (20.6%), and it misses the limits that were set beforehand (20% in values, 50% in their differences, and 85% of those with the right sign). Its mean signed error is -9.8%, and its largest is 3.71 Å². Its differences between related molecules are 38% off, and 10 of the 11 that are clearly not zero have the right sign. On those 13, BEB on G₀W₀'s levels is off by 22.7%, and misses the limits too. On 7 more (alcohols, oxides of nitrogen and C2H2), which are too few to judge, the two are off by 12.5% and 20.6%, or 16.1% and 19.5% with a rough value for SiMe4.", "The rates, and the cross sections away from the peak, aren't checked.", "On 240 measured photoelectron bands up to 20 eV, of 50 small closed-shell molecules with no metal (matched in order), G₀W₀ is off by a mean of 0.24 eV (1.6%) and at most 1.0 eV, which passes the limit of 3% that was set beforehand. On 58 measured first bands of closed shells, many with heavy atoms, G₀W₀ is off by a mean of 0.15 eV (1.3%) and at most 0.5 eV, which passes the limit of 3% that was set beforehand. Radicals' aren't checked.", "On 16 measured polarisabilities (of hydrides, halides, three metallocenes and OsO4), ωB97M-V is off by a mean of 0.31 Å³ (3.6%), which passes the limit of 6% that was set beforehand, as do its trends. It had no case like this one, so this counts as unchecked."], "vertical_ionisation_energy_eV": {"ωB97M-V": 11.53, "PBE0-D3(BJ)": 10.91, "r²SCAN-D4": 10.44, "B2GP-PLYP-D3(BJ)": 11.4}, "Hartree–Fock_orbitals_[binding_eV,kinetic_eV,electrons]": [[12.8, 52.1, 4, "moved to the ionisation energy"], [13.3, 50.8, 4], [13.7, 51.0, 6], [13.9, 49.7, 2], [18.4, 47.5, 16], [20.0, 56.7, 6], [20.6, 70.6, 2], [21.4, 60.9, 6], [25.2, 36.6, 2], [34.7, 59.1, 6], [35.4, 54.2, 2], [40.7, 75.2, 8], [311.2, 436.0, 8], [424.9, 601.8, 8], [561.7, 794.4, 8]], "BEB_cross_section_Å²": {"12 eV": 0.0636, "15 eV": 0.904, "20 eV": 3.25, "30 eV": 8.77, "50 eV": 14.5, "70 eV": 16.6, "100 eV": 17.2, "200 eV": 14.9, "500 eV": 9.34, "1000 eV": 5.82}, "its_peak": {"eV": 96, "Å²": 17.3}, "BEB_rate_coefficient_for_Maxwellian_electrons_m³_per_s": {"kT = 2 eV": {"value": 1.2e-16, "with_the_methods'_highest_and_lowest_ionisation_energies": [1.2e-16, 1.9e-16]}, "kT = 3 eV": {"value": 1.4e-15, "with_the_methods'_highest_and_lowest_ionisation_energies": [1.4e-15, 1.8e-15]}, "kT = 5 eV": {"value": 1.2e-14, "with_the_methods'_highest_and_lowest_ionisation_energies": [1.2e-14, 1.4e-14]}, "kT = 10 eV": {"value": 8.5e-14, "with_the_methods'_highest_and_lowest_ionisation_energies": [8.5e-14, 9e-14]}}, "on_G₀W₀'s_levels": {"G₀W₀_levels_[binding_eV,kinetic_eV,electrons,make-up]": [[11.8, 55.4, 4, "60% N 2p, 37% O 2p"], [12.2, 54.1, 4, "59% N 2p, 37% O 2p"], [12.6, 53.9, 6, "55% N 2p, 38% O 2p"], [12.8, 52.6, 2, "53% N 2p, 41% O 2p"], [16.6, 47.9, 16, "40% O 2p, 35% C 2p"], [17.8, 64.0, 6, "55% O 2p"], [18.1, 72.3, 2, "68% O 2p, 22% O 2s"], [18.9, 53.8, 6, "43% N 2p"], [22.7, 36.0, 2, "60% N 2p, 26% Ge 4s"], [29.6, 60.7, 6, "45% N 2s, 26% C 2p"], [30.1, 54.4, 2, "47% N 2s, 26% C 2p"], [34.8, 76.4, 8, "55% O 2s"], [284.3, 435.2, 8, "99% C 1s", "DFT's"], [393.5, 601.2, 8, "100% N 1s", "DFT's"], [525.0, 793.7, 8, "100% O 1s", "DFT's"]], "BEB_cross_section_Å²": {"12 eV": 0.0266, "15 eV": 1.28, "20 eV": 4.52, "30 eV": 10.8, "50 eV": 17.2, "70 eV": 19.4, "100 eV": 19.8, "200 eV": 16.9, "500 eV": 10.5, "1000 eV": 6.51}, "its_peak": {"eV": 92, "Å²": 19.9}, "BEB_rate_coefficient_for_Maxwellian_electrons_m³_per_s": {"kT = 2 eV": 1.7e-16, "kT = 3 eV": 1.9e-15, "kT = 5 eV": 1.6e-14, "kT = 10 eV": 1.1e-13}, "agreement": "Its first level, at 11.78 eV, is 2% above ωB97M-V's vertical ionisation energy. Its peak is 15% above that on Hartree–Fock's levels, and its rate at kT = 3 eV is 35% above theirs."}, "in_ωB97M-V": {"dipole_moment_D": 0.03, "mean_polarisability_Å³": 16.0}, "atoms_in_ωB97X-D3(BJ)_Å": "Ge 0.000 0.000 0.000; O 0.948 -1.466 -3.494; C 0.792 -1.303 -2.353; N 0.664 -1.209 -1.155; O 2.609 0.808 2.799; C 1.964 0.818 1.830; N 1.337 0.897 0.800; O -1.499 3.492 -0.901; C -1.244 2.357 -0.868; N -1.033 1.168 -0.897; O -2.032 -2.951 1.554; C -1.499 -1.933 1.369; N -0.969 -0.853 1.253", "run_times": ["ωB97X-D3(BJ) relaxations of a neutral species, with its vibrations, and its single points in four functionals and with spin–orbit coupling, and its ions at that structure, its Hartree–Fock orbitals and its dipole in small fields, in PySCF (13 atoms): 783 s on 16 vCPUs (AMD EPYC).", "ωB97X-D3(BJ) single points of a neutral and its cation, with the neutral's Hartree–Fock orbitals and G0W0 levels, in PySCF (13 atoms): 199 s on 16 vCPUs (Intel Xeon)."]}